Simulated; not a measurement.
{"formula": "CaCu4Ge", "space_group": "F-43m", "property": "relaxed structure and formation energy", "method": {"name": "r²SCAN", "program": "dft", "known_error": "On alloys and other crystals with few anions or none in our tests, it missed measured formation enthalpies by 0.05 eV per atom and volumes by 1.5% on average. Its competing phases and elements may have used any of our builds. Put on one zero, their energies agreed within 0.13 meV per atom in nine of ten, but about one magnetic run in fifty ended in another state."}, "notes": ["A learned potential took the relaxation's first steps, and DFT finished it. No distortion of lower symmetry was looked for, except any that an order of spins or orbitals brings, so the crystal may be unstable against one.", "The hull is built from a list of measured and predicted phases of these elements, in the same method. Most of those were relaxed by a learned potential and then loosely by DFT, which in a few left the potential's cell as it was.", "In our tests the cohesive energies of 22 transition metals missed by 0.4 eV per atom on average, and a compound carries its elements' errors in proportion.", "The formation energy is relative to fcc Ca, fcc Cu and diamond Ge.", "Our list of phases has no other structure of this formula, so none was compared.", "In an intermetallic compound, boride, carbide or silicide of a transition metal, the gap in r²SCAN can be too wide as well as too narrow."], "caution": "Some of these results are doubtful; see the notes after them.", "structure": {"cell": {"a": 7.059}, "sites": [["Ca", "4a", 0, 0, 0], ["Cu", "16e", 0.6248, 0.6248, 0.6248], ["Ge", "4c", 0.25, 0.25, 0.25]], "relaxed_in": "r²SCAN", "before_relaxation": {"source": "a calculated one from the Alexandria database", "space_group": "F-43m", "cell": {"a": 7.153}, "sites": [["Ca", "4a", 0, 0, 0], ["Cu", "16e", 0.6248, 0.6248, 0.6248], ["Ge", "4c", 0.25, 0.25, 0.25]]}}, "values": {"formation_energy_eV_per_atom": -0.123, "energy_above_hull_meV_per_atom": 135, "cohesive_energy_eV_per_atom": 3.71, "band_gap_eV": 0.11, "gap_is_direct": false, "least_direct_gap_eV": 0.66, "density_g_per_cm3": 6.93, "volume_Å3_per_atom": 14.65, "magnetic_order": "none", "dimensions_of_bonding": 3, "is_polar": false, "nearest_neighbours_Å": {"Cu–Cu": 2.49, "Ca–Cu": 2.93, "Cu–Ge": 2.93}, "neighbours": {"Ca": "12 Cu at 2.93 Å and 4 Ge at 3.06 Å", "Cu": "6 Cu (3 at 2.49 and 3 at 2.50 Å), 3 Ge at 2.93 Å and 3 Ca at 2.93 Å [icosahedron]", "Ge": "12 Cu at 2.93 Å and 4 Ca at 3.06 Å"}, "lowest_mixture_of_other_formulas": [{"formula": "CaCuGe", "space_group": "Pnma", "share_of_atoms": 0.5, "formation_energy_eV_per_atom": -0.515, "structure_is_from": "the Materials Project"}, {"formula": "Cu", "share_of_atoms": 0.5}], "energy_above_that_mixture_meV_per_atom": 135}, "notes_on_the_results": {"notes": ["With a gap as narrow as this crystal's, r²SCAN can put the wrong valley lowest, as it does in Ge.", "No moments survive from a start with parallel spins.", "The band gap is indirect, from W to X. The least direct gap lies at a point near k = (0.24, 0.24, 0). Here k is in the reciprocal axes of the conventional cell."]}, "run_times": {"relaxation_and_ground_state": ["The learned potential PET-MAD, first guess at the structure, which DFT may not use (6 atoms): 10 s on 4 vCPUs (Intel Xeon).", "r²SCAN single point, 5 runs (6 atoms): from 5 s (5×5×5 k-mesh, light settings) to 11 s (432 k-points) on 4 vCPUs, summing to 41 s.", "r²SCAN relaxation (6 atoms, 6×6×6 k-mesh, 4 steps): 7 s on 4 vCPUs (Intel Xeon).", "r²SCAN single point with band energies, 5 runs (6 atoms, 7×7×7 k-mesh): from 7 s (bands at 11 k-points) to 16 s (bands at 46 k-points) on 4 vCPUs (Intel Xeon), summing to 56 s.", "Together these used 7.6 vCPU-minutes."]}}